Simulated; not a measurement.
{"formula": "Tl4SnS3", "space_group": "P4/ncc", "property": "electric field gradients and quadrupole couplings", "method": {"name": "r²SCAN+rVV10", "program": "dft", "known_error": "In our tests on 74 crystals, 83 quadrupole couplings of various elements lay typically 10% from the measured ones, and within 25% four times in five, though small ones can be far off."}, "notes": ["The gradients are for atoms at rest. Vzz is the tensor's principal value of largest size. A coupling is the size of eQVzz/h, for the isotope's tabulated quadrupole moment Q (Stone, IAEA, INDC(NDS)-0833, 2021). A site's number counts its element's sites in the structure's order.", "Spin–orbit coupling is left out, which can move the gradients at and beside Tl and Sn. In our tests it moved some heavy elements' by next to nothing, and Bi's in Bi₂Se₃ by over half.", "We haven't compared a gradient at Tl with measurement, so the known error doesn't cover it.", "The remaining notes are on the crystal's structure and ground state.", "Without spin–orbit coupling, a narrow gap in r²SCAN+rVV10 of a compound of Sb, Te, Hg or Tl can be too wide as well as too narrow.", "With spin–orbit coupling a gap in r²SCAN+rVV10 is usually too narrow, so it needn't be nearer the real one than the gap without."], "caution": "Some of these results are doubtful; see the notes after them.", "structure": {"origin_choice": 2, "cell": {"a": 7.972, "c": 13.669}, "sites": [["Tl", "16g", 0.0948, 0.6019, 0.1019], ["Sn", "4c", 0.25, 0.25, 0.24], ["S", "4c", 0.25, 0.25, 0.4234], ["S", "8f", 0.0826, 0.9174, 0.25]], "relaxed_in": "r²SCAN+rVV10", "starting_structure": "a calculated one from the Materials Project"}, "values": {"sites": {"Tl": {"Vzz_1e21_V_per_m2": -16.7, "asymmetry": 0.99}, "Sn": {"Vzz_1e21_V_per_m2": -24.4, "asymmetry": 0.0}, "S1": {"Vzz_1e21_V_per_m2": 5.72, "asymmetry": 0.0, "Vzz_axis": "along c (towards a neighbouring Sn)", "isotope": "33S", "quadrupole_coupling_size_MHz": 9.6, "highest_NQR_line_MHz": 4.8}, "S2": {"Vzz_1e21_V_per_m2": 2.65, "asymmetry": 0.98, "isotope": "33S", "quadrupole_coupling_size_MHz": 4.45, "highest_NQR_line_MHz": 2.56}}}, "ground_state": {"method": "r²SCAN+rVV10", "program": "dft", "energy_above_hull_meV_per_atom": 28, "magnetic_order": "none"}, "notes_on_the_results": {"notes": ["By Löwdin's projections, S1's p orbital along the axis of Vzz holds 1.44 electrons, and the two across it 1.58 each on average; S2's p orbital along the axis of Vzz holds 1.50 electrons, and the two across it 1.55 each on average. These counts move charge from anions to cations, so they compare only between sites with like neighbours, and to about 0.03 electron. In our tests an imbalance of under 0.2 electron followed the gradient poorly.", "Where the asymmetry is near 1, Vzz's sign and axis say little.", "The remaining notes are on the crystal's structure and ground state.", "The ground state's band edges weren't searched for again with spin–orbit coupling, so its gap with that may be too wide."]}, "run_times": {"this_property": ["r²SCAN+rVV10 single point with electric field gradients (32 atoms, 75 k-points): 17 s on 16 vCPUs (AMD EPYC).", "r²SCAN+rVV10 single point (32 atoms, 75 k-points): 32 s on 16 vCPUs (AMD EPYC).", "Together these used 13 vCPU-minutes."]}}